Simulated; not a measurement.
{"formula": "SrNb2O6", "space_group": "P2_1/c", "property": "infrared spectrum", "method": {"name": "r²SCAN, from the harmonic vibrations at Γ and the Born charges", "program": "dft", "known_error": "In our tests of r²SCAN on 200 measured infrared and Raman lines of 41 crystals, half of the frequencies were within 1.6% and nine in ten within 7%, soft ones worst, but no intensity was compared with a measurement."}, "notes": ["By symmetry, the optical modes are 27Ag + 27Bg, seen in Raman spectra alone; and 26Au + 25Bu, seen in infrared spectra alone.", "The lines are at their harmonic, transverse frequencies. Stability away from Γ wasn't calculated. Only some are described one by one, mostly the strongest. Intensities are areas, averaged over directions and for a mole of the formula as it's written. A relative one has the largest as 100, and is null where symmetry forbids the line. Brackets give the direction of the field that is absorbed. Only the main shares of the kinetic energy are given. A line with no motion named may still stretch bonds.", "The remaining notes are on the crystal's structure and ground state.", "In a wide-gap oxide of Ti, V, Nb, Ta, Mo or W, the gap in r²SCAN is typically 0 to 15% below the measured edge of absorption, by our tests."], "structure": {"cell": {"a": 7.717, "b": 5.601, "c": 11.046, "beta": 90.32}, "sites": [["Sr", "4e", 0.2499, 0.0352, 0.0391], ["Nb", "4e", 0.0122, 0.5258, 0.144], ["Nb", "4e", 0.4764, 0.0336, 0.3573], ["O", "4e", 0.0336, 0.7187, 0.9743], ["O", "4e", 0.0483, 0.6373, 0.712], ["O", "4e", 0.2486, 0.1408, 0.3711], ["O", "4e", 0.2508, 0.0328, 0.6462], ["O", "4e", 0.4491, 0.6421, 0.7129], ["O", "4e", 0.4668, 0.7195, 0.9743]], "relaxed_in": "r²SCAN", "starting_structure": "a measured one from the Crystallography Open Database"}, "values": {"infrared_active_lines": 51, "strongest_line_cm-1": 572, "its_intensity_km_per_mol": 2599, "total_intensity_km_per_mol": 14536, "highest_polar_longitudinal_frequency_cm-1": 876, "lines": [{"frequency_cm-1": 81, "symmetry": "Au (∥ b)", "relative_intensity": 0, "raman_active": false, "kinetic_energy": "Nb 57%, Sr 31%"}, {"frequency_cm-1": 174, "symmetry": "Bu (⊥ b)", "relative_intensity": 29, "raman_active": false, "kinetic_energy": "O 40%, Sr 31%, Nb 29%"}, {"frequency_cm-1": 217, "symmetry": "Bu (⊥ b)", "relative_intensity": 26, "raman_active": false, "kinetic_energy": "O 69%, Nb 31%"}, {"frequency_cm-1": 227, "symmetry": "Bu (⊥ b)", "relative_intensity": 67, "raman_active": false, "kinetic_energy": "O 76%, Nb 20%"}, {"frequency_cm-1": 411, "symmetry": "Au (∥ b)", "relative_intensity": 23, "raman_active": false, "kinetic_energy": "O 86%"}, {"frequency_cm-1": 461, "symmetry": "Bu (⊥ b)", "relative_intensity": 25, "raman_active": false, "kinetic_energy": "O 76%, Nb 24%"}, {"frequency_cm-1": 523, "symmetry": "Bu (⊥ b)", "relative_intensity": 54, "raman_active": false, "kinetic_energy": "O 90%", "motion": "stretches Nb–O"}, {"frequency_cm-1": 572, "symmetry": "Bu (⊥ b)", "relative_intensity": 100, "raman_active": false, "kinetic_energy": "O 96%", "motion": "stretches Nb–O"}, {"frequency_cm-1": 617, "symmetry": "Au (∥ b)", "relative_intensity": 23, "raman_active": false, "kinetic_energy": "O 91%", "motion": "stretches Nb–O"}, {"frequency_cm-1": 888, "symmetry": "Bg", "relative_intensity": null, "raman_active": true, "kinetic_energy": "O 96%", "motion": "stretches Nb–O"}], "all_absorbing_lines_cm-1": [81, 90, 100, 103, 123, 132, 141, 149, 163, 170, 174, 182, 191, 204, 209, 217, 227, 228, 247, 263, 280, 301, 303, 320, 327, 339, 341, 344, 354, 361, 384, 387, 409, 411, 421, 432, 455, 461, 462, 507, 523, 555, 572, 584, 617, 623, 676, 745, 821, 852, 875], "their_relative_intensities": [0, 1, 13, 0, 6, 0, 2, 1, 10, 0, 29, 8, 6, 1, 0, 26, 67, 0, 7, 1, 3, 9, 1, 16, 0, 2, 22, 12, 1, 2, 0, 1, 14, 23, 5, 16, 1, 25, 1, 5, 54, 14, 100, 1, 23, 20, 1, 4, 8, 0, 0]}, "ground_state": {"method": "r²SCAN", "program": "dft", "energy_above_hull_meV_per_atom": 0, "magnetic_order": "none"}, "notes_on_the_results": {"notes": ["The Born charges, as means over directions and each element's atoms, are 2.69 for Sr, 6.75 for Nb and −2.70 for O."]}, "run_times": {"this_property": ["r²SCAN DFPT Γ-point phonons, permittivity and Born charges with their ground state (36 atoms, 24 k-points, 128-point k-mesh for the field's response in a reduced basis): 34 min on 16 vCPUs (AMD EPYC)."]}}